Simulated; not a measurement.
{"formula": "Nb3TeI3Cl4", "space_group": "P3m1", "property": "relaxed structure and formation energy", "method": {"name": "r²SCAN+rVV10", "program": "dft", "known_error": "On layered crystals in our tests, it missed measured formation enthalpies by 0.08 eV per atom and volumes by 1.9% on average. Its competing phases and elements may have used any of our builds. Put on one zero, their energies agreed within 0.13 meV per atom in nine of ten, but about one magnetic run in fifty ended in another state."}, "notes": ["The values with spin–orbit coupling rest on a further run, with no atom moved. All the others leave it out.", "The hull is built from a list of measured and predicted phases of these elements, in the same method. Most of those were relaxed by a learned potential and then loosely by DFT, which in a few left the potential's cell as it was.", "In our tests the cohesive energies of 22 transition metals missed by 0.4 eV per atom on average, and a compound carries its elements' errors in proportion.", "A label such as Cl1 counts that element's sites, in the structure's order.", "The formation energy is relative to bcc Nb, trigonal Te, solid I₂ and Cl₂ molecules.", "Our list of phases has no other structure of this formula, so none was compared."], "caution": "Some of these results are doubtful; see the notes after them.", "structure": {"cell": {"a": 7.335, "c": 6.597}, "sites": [["Nb", "3d", 0.1333, 0.8667, 0], ["Te", "1a", 0, 0, 0.3164], ["I", "3d", 0.5024, 0.4976, 0.2416], ["Cl", "1b", "1/3", "2/3", 0.8132], ["Cl", "3d", 0.8387, 0.1613, 0.7667]], "relaxed_in": "r²SCAN+rVV10", "before_relaxation": {"source": "a calculated one, made by putting other elements into a structure from the Materials Project or the Crystallography Open Database and relaxing it with the learned potential PET-OMat", "space_group": "P3m1", "cell": {"a": 7.424, "c": 7.506}, "sites": [["Nb", "3d", 0.1332, 0.8668, 0], ["Te", "1a", 0, 0, 0.2821], ["I", "3d", 0.5031, 0.4969, 0.2097], ["Cl", "1b", "1/3", "2/3", 0.8366], ["Cl", "3d", 0.8425, 0.1575, 0.7903]]}}, "values": {"formation_energy_eV_per_atom": -1.126, "energy_above_hull_meV_per_atom": 47, "cohesive_energy_eV_per_atom": 4.07, "band_gap_eV": 0.96, "gap_is_direct": true, "least_direct_gap_eV": 0.96, "density_g_per_cm3": 5.02, "volume_Å3_per_atom": 27.94, "magnetic_order": "none", "formation_energy_with_spin_orbit_eV_per_atom": -1.12, "band_gap_with_spin_orbit_eV": 0.91, "least_direct_gap_with_spin_orbit_eV": 0.93, "dimensions_of_bonding": 2, "is_polar": true, "nearest_neighbours_Å": {"Nb–Cl": 2.44, "Nb–Te": 2.69, "Nb–I": 2.86}, "neighbours": {"Nb": "3 Cl (2 at 2.44 and 1 at 2.82 Å), 1 Te at 2.69 Å, 2 I at 2.86 Å and 2 Nb at 2.93 Å [NbCl₃TeI₂ octahedron, uneven bonds, angles 77 to 108°]", "Te": "3 Nb at 2.69 Å", "I": "2 Nb at 2.86 Å (101° apart)", "Cl1": "3 Nb at 2.82 Å", "Cl2": "2 Nb at 2.44 Å (74° apart)"}, "lowest_mixture_of_other_formulas": [{"formula": "Nb3TeCl7", "space_group": "P-3m1", "share_of_atoms": 0.571, "formation_energy_eV_per_atom": -1.546, "structure_is_from": "the Materials Project"}, {"formula": "Nb3TeI7", "space_group": "P6_3mc", "share_of_atoms": 0.429, "formation_energy_eV_per_atom": -0.676, "structure_is_from": "the Materials Project"}], "energy_above_that_mixture_meV_per_atom": 47}, "notes_on_the_results": {"notes": ["DFT reaches this structure both by itself and after a learned potential has taken the relaxation's first steps. No distortion of lower symmetry was looked for, except any that an order of spins or orbitals brings, so the crystal may be unstable against one.", "Through its 1 Te, 2 I and 3 Cl, Nb shares edges with 4 Nb.", "The strongest bonds, judged by their lengths, form layers, and the shortest contact between those is Te–Cl at 3.61 Å.", "No lower state came from starting with parallel or opposed spins.", "The band gap is direct, at M.", "At its size, the gap in r²SCAN+rVV10 is typically 20 to 40% too narrow, by our tests, and can be under half the real one."]}, "run_times": {"relaxation_and_ground_state": ["The learned potential PET-MAD, first guess at the structure, which DFT may not use (11 atoms): 19 s on 4 vCPUs (AMD EPYC).", "r²SCAN+rVV10 single point, 7 runs (11 atoms): from 10 s (48 k-points, light settings) to 25 s (144 k-points) on 4 vCPUs (Intel Xeon), summing to 2.1 min.", "r²SCAN+rVV10 relaxation, 3 runs (11 atoms): from 8 s (80 k-points, 2 steps) to 14 s (150 k-points, 2 steps) on 16 vCPUs (Intel Xeon), summing to 32 s.", "r²SCAN+rVV10 relaxation, 2 runs (11 atoms): 14 s (36 k-points, 2 steps) and 19 s (3×3×3 k-mesh, 6 steps) on 4 vCPUs (Intel Xeon).", "r²SCAN+rVV10 single point with band energies, 2 runs (11 atoms, 5×5×5 k-mesh): 17 s (bands at 75 k-points) and 26 s (bands at 55 k-points) on 16 vCPUs (Intel Xeon).", "r²SCAN+rVV10+SOC single point with band energies (11 atoms, 48 k-points, bands at 9 k-points): 23 s on 16 vCPUs (Intel Xeon).", "Together these used 38 vCPU-minutes."]}}